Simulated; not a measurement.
{"formula": "Sn2Sb2Te5", "space_group": "P-3m1", "property": "Seebeck coefficient against doping and temperature", "of": {"carriers": "holes"}, "method": {"name": "Boltzmann equation at a constant relaxation time, on r²SCAN's bands with spin–orbit coupling and without rVV10", "program": "The DFT code and BoltzTraP2 26.3.1", "known_error": "In our tests on six undoped semimetals at 300 K, it had the wrong sign in four, and missed the measured coefficients by 9 to 177 μV/K. In later tests with the DFT code on ScAs and WSi₂, whose bands overlap by over 1 eV, it had the right signs, and missed their small coefficients by up to 7 μV/K. In our tests on 18 doped crystals with gaps under 1 eV in r²SCAN, it missed 76 measured coefficients by 24 μV/K in the median, and nine in ten by under 100. Our checks add no k-points between the lines that a note describes, so a value can occasionally be off by several times what they show, above all where many bands cross near an edge, as in a supercell."}, "notes": ["Each mass is that of one parabolic band with as many holes and the same conductivity or Seebeck coefficient. Those are of the holes alone, and count the undoped crystal's own among them.", "The values without an axis are for grains of all orientations side by side.", "While one sign of carrier conducts, the coefficient depends on how the relaxation time changes with energy, and not on its length. The second set of values has scattering in proportion to the density of states, which in doped crystals missed measurements by more, nearly always falling short, and sometimes had the wrong sign. Among undoped semimetals it had the measured sign in CoSi, NbP, NbAs, TaAs and ScAs, but on r²SCAN's bands not in Fe₂VAl.", "Doping only moves the Fermi level in the static crystal's bands, which is crude at 10²¹ per cm³. Phonon drag and polarons are left out, and whether the crystal can be so doped or so heated isn't calculated."], "caution": "Some of these results are doubtful; see the notes after them.", "structure": {"cell": {"a": 4.338, "c": 18.012}, "sites": [["Sn", "2c", 0, 0, 0.3293], ["Sb", "2d", "1/3", "2/3", 0.1075], ["Te", "1a", 0, 0, 0], ["Te", "2d", "1/3", "2/3", 0.4164], ["Te", "2d", "1/3", "2/3", 0.7983]], "relaxed_in": "r²SCAN+rVV10", "starting_structure": "a calculated one from the Alexandria database"}, "values": {"net_doping_per_cm3": [1e+18, 1e+19, 1e+20, 1e+21], "seebeck_coefficient_microvolt_per_K": {"300 K": [77, 89, 75, 9], "600 K": [77, 83, 102, 31], "900 K": [56, 60, 81, 52]}, "seebeck_coefficient_with_scattering_by_density_of_states_microvolt_per_K": {"300 K": [60, 46, -11, -5], "600 K": [51, 48, 16, -14], "900 K": [45, 43, 30, -15]}, "seebeck_coefficient_by_axis_microvolt_per_K": {"a": {"300 K": [78, 89, 73, 6], "600 K": [74, 80, 98, 23], "900 K": [49, 52, 74, 43]}, "c": {"300 K": [72, 89, 84, 19], "600 K": [93, 100, 121, 54], "900 K": [91, 94, 115, 81]}}, "conductivity_over_relaxation_time_1e18_per_ohm_m_s": {"300 K": [7.3, 8.4, 25, 64], "600 K": [14, 15, 23, 64], "900 K": [22, 22, 26, 62]}, "conductivity_over_relaxation_time_by_axis_1e18_per_ohm_m_s": {"a": {"300 K": [9.3, 11, 31, 73], "600 K": [18, 19, 28, 73], "900 K": [27, 27, 32, 70]}, "c": {"300 K": [3.4, 3.8, 12, 46], "600 K": [7.0, 7.3, 12, 47], "900 K": [12, 12, 14, 46]}}, "undoped_seebeck_coefficient_microvolt_per_K": {"300 K": 76, "600 K": 76, "900 K": 56}, "undoped_seebeck_coefficient_with_scattering_by_density_of_states_microvolt_per_K": {"300 K": 61, "600 K": 52, "900 K": 45}, "undoped_seebeck_coefficient_by_axis_microvolt_per_K": {"a": {"300 K": 77, "600 K": 73, "900 K": 49}, "c": {"300 K": 70, "600 K": 93, "900 K": 91}}, "undoped_conductivity_over_relaxation_time_1e18_per_ohm_m_s": {"300 K": 7.2, "600 K": 14, "900 K": 22}, "undoped_conductivity_over_relaxation_time_by_axis_1e18_per_ohm_m_s": {"a": {"300 K": 9.2, "600 K": 18, "900 K": 27}, "c": {"300 K": 3.3, "600 K": 7.0, "900 K": 12}}, "undoped_carriers_of_each_sign_per_cm3": {"300 K": 1.4e+19, "600 K": 4.9e+19, "900 K": 1.1e+20}, "fermi_level_below_the_valence_band_top_eV": {"300 K": [0.06, 0.08, 0.16, 0.39], "600 K": [0.08, 0.08, 0.14, 0.38], "900 K": [0.08, 0.09, 0.13, 0.36]}, "conductivity_mass_in_electron_masses": {"300 K": [0.067, 0.071, 0.11, 0.44], "600 K": [0.12, 0.13, 0.15, 0.44], "900 K": [0.2, 0.2, 0.22, 0.46]}, "seebeck_mass_in_electron_masses": {"300 K": [0.32, 0.35, 0.56, 0.3], "600 K": [0.5, 0.51, 0.56, 0.51], "900 K": [0.58, 0.58, 0.6, 0.61]}, "highest_power_factor_over_relaxation_time_1e10_W_per_m_K2_s": {"300 K": 14, "600 K": 25, "900 K": 26}, "doping_at_that_power_factor_per_cm3": {"300 K": 8e+19, "600 K": 2e+20, "900 K": 3e+20}, "seebeck_coefficient_at_that_power_factor_microvolt_per_K": {"300 K": 81, "600 K": 95, "900 K": 83}, "with_a_coefficient_of_at_least_100_microvolt_per_K": {"highest_power_factor_over_relaxation_time_1e10_W_per_m_K2_s": {"600 K": 24}, "doping_at_that_power_factor_per_cm3": {"600 K": 1e+20}, "seebeck_coefficient_at_that_power_factor_microvolt_per_K": {"600 K": 100}}, "overlap_of_these_bands_eV": 0.09}, "ground_state": {"method": "r²SCAN+rVV10", "program": "dft", "energy_above_hull_meV_per_atom": 16, "magnetic_order": "none"}, "notes_on_the_results": {"notes": ["The undoped crystal's own electrons and holes change the coefficient by 10 μV/K or more up to 10¹⁹ per cm³ at 300 K, up to 10²⁰ at 600 K and up to 10²⁰ at 900 K, and the second set's often at heavier doping and lower temperature too. Those values hang on the overlap, and on giving electrons and holes the same relaxation time. r²SCAN can close a real gap.", "The bands have an overlap of 0.09 eV, against an overlap of 0.15 eV without spin–orbit coupling. A narrow gap or an overlap can change much with the method, and these results with it.", "The sums count the calculated bands' states within 1.2 eV of the band edges, with BoltzTraP2's limit on the Fermi function's argument (fd._FD_XMAX) set to 60. For the second set, our script finds the mean squared velocity at each energy in bins of 0.005 meV, on up to eight randomly shifted k-meshes.", "BoltzTraP2 interpolated the bands from 1,411 k-points that symmetry leaves distinct, and misses further points near the edges by about 1 meV. The crystal's lattice planes lie up to 18.0 Å apart, so each k-point near a band edge was put on a line of 16 across the zone, at right angles to those planes. As a check, the sums were repeated with lines of half as many, and with a Fourier series that is smoother from one line to the next, and on a coarser mesh of the interpolated bands, each time with other random shifts. That changes the given tables of Seebeck coefficients and conductivities by 2% or less, with a coefficient's size taken as at least 86 μV/K and at most 500.", "If the real crystal has a gap, even HSE06 may leave it too narrow or closed, since the structure was relaxed without one, which can move the bonds that set it.", "The undoped values hang on the overlap, and the coefficient above all on the assumption that electrons and holes have the same relaxation time.", "The highest power factor is sought among the dopings of 10¹⁷ to 10²¹ per cm³ that give the coefficient the carriers' own sign, and leave the Fermi level within 0.5 eV of the overlap. At 300, 600 and 900 K its coefficient is under 100 μV/K in size, so the carriers' own conduction of heat would leave a poor thermoelectric.", "The remaining notes are on the crystal's structure and ground state.", "The ground state's bands, in r²SCAN+rVV10, touch or overlap only slightly, and that functional can close a real gap.", "Spin–orbit coupling takes the ground state's density of states at the Fermi level from 0.07 to 0.03 per eV per atom."]}, "run_times": {"this_property": ["r²SCAN single point, 2 runs (9 atoms): 7 s (36 k-points) and 21 s (441 k-points) on 4 vCPUs (Intel Xeon).", "r²SCAN single point with band energies, 2 runs (9 atoms, 225 k-points): 8 s (bands at 111 k-points) and 16 s (bands at 309 k-points) on 16 vCPUs (AMD EPYC).", "r²SCAN single point with band energies, 2 runs (9 atoms, 225 k-points): 19 s (bands at 36 k-points) and 26 s (bands at 50 k-points) on 4 vCPUs (Intel Xeon).", "r²SCAN+SOC single point with band energies, 4 runs (9 atoms, 225 k-points): from 13 s (bands at 24 k-points) to 2.3 min (bands at 256 k-points) on 16 vCPUs, summing to 4.1 min.", "r²SCAN+SOC single point with band energies, 4 runs (9 atoms, 225 k-points): from 2.1 min (bands at 217 k-points) to 3.6 min (bands at 218 k-points) on 16 vCPUs (Intel Xeon), summing to 12 min.", "BoltzTraP2, band interpolation and Boltzmann transport, 4 runs (9 atoms, 9 bands): from 42 s to 60 s (both of those: 1,411 irreducible k-points) on 4 vCPUs (AMD EPYC), summing to 3.3 min.", "Together these used 4.6 vCPU-hours."]}}